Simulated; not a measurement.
{"formula": "LaAs2", "space_group": "P2_1/c", "property": "point defect", "of": {"defect": "O on As's site", "site": ["As", "4e", 0.4649, 0.15, 0.6704]}, "method": {"name": "DD-RSH-CAM supercell at one k-point, with the atoms held where r²SCAN+rVV10 left them after a search in PBEsol, and corrected for its size", "program": "VASP 6.6.1, with our DFT code for the band gap and the permittivities, and pydefect 0.10.1 for the correction", "known_error": "Seventeen donors' levels were 0.19 eV from measured ones on average, but the six deeper than 0.1 eV were 0.4 off and the worst 1.7."}, "notes": ["Charges from +1 to −1 were calculated, in a supercell of 48 atoms whose images lie 11.0 Å apart. There, at one mean-value k-point, away from Γ, VASP relaxed eleven defect structures with PBEsol, and then, with r²SCAN+rVV10, the best at each charge that the defect held. A relaxation stops, often at its first step in the second functional, once it is predicted to gain under 4 meV more in the first or 8 meV in the second, and that gain is counted. One that runs out of steps may have up to 50 meV left. The size correction (after Kumagai and Oba) uses a static permittivity of 19 to 27 by axis. Of two sites it is on the one that is lowest at a charge of +1, by 0.42 eV in PBEsol. Its other charges were started only there, and on another site its levels may differ.", "Only the nearest neighbours are listed, so longer bonds may be left out.", "A shallow level's depth isn't the hybrid's own, since the model takes its mass and permittivity from the study in r²SCAN."], "caution": "Some of these results are doubtful; see the notes after them.", "structure": {"cell": {"a": 4.24, "b": 6.935, "c": 10.683, "beta": 106.6}, "sites": [["La", "4e", 0.0877, 0.1847, 0.361], ["As", "4e", 0.284, 0.6228, 0.4506], ["As", "4e", 0.4649, 0.15, 0.6704]], "relaxed_in": "r²SCAN+rVV10", "starting_structure": "a calculated one from the Materials Project"}, "values": {"host_band_gap_eV": 0.25, "stable_charges": [0, -1], "transition_levels": [{"charges": "0/-1", "above_valence_band_eV": 0.01, "below_conduction_band_eV": 0.24, "kind": "shallow acceptor"}]}, "ground_state": {"method": "r²SCAN+rVV10", "program": "our DFT code", "energy_above_hull_meV_per_atom": 0, "magnetic_order": "none"}, "notes_on_the_results": {"notes": ["VASP then ran DD-RSH-CAM on two of the defect's structures and on the perfect cell, with the atoms held. Those are the states that were stable in r²SCAN or might become so, and the hybrid hasn't tested any other charge. The valence-band top is the perfect cell's highest level, moved by r²SCAN's step from its k-point to the true top, and the gap of 0.3 eV is DD-RSH-CAM's by our DFT code. DD-RSH-CAM's share of exact exchange falls from 100% at short range to 6% at long range, which is the inverse of the crystal's electronic permittivity, and is half way between at 0.4 Å.", "As the Fermi level rises through the gap, the defect's charge goes from 0 to −1. (0/−1) is shallow: no deeper state of its hole was found, and a hydrogen-like model with a calculated band mass of 0.42 free-electron masses binds it by roughly 0.012 eV. No positive state was found to be stable in the gap.", "Counting from the valence-band top, the study from r²SCAN+rVV10's energies, in HSE06's gap of 0.4 eV, has (0/−1) shallow, about 0.012 eV from the valence-band top by a hydrogen-like model.", "At a charge of −1, it has 3 La at 2.27 to 2.36 Å, where As had 1 As at 2.46 Å (of which 1 As is now 3.36 Å away), and lies 1.3 Å off the site.", "In DD-RSH-CAM some of the charge is in a band at a charge of 0, so that state is left out.", "Much of the conduction-band bottom lies on La, whose 4f levels r²SCAN+rVV10 misplaces, so the defect's levels are less sure than usual.", "These further numbers aren't settled. A state at a charge of 0 isn't counted, since some of the charge is in a band. If it is counted, then by DD-RSH-CAM's own states, at 0 and −1, (0/−1) lies 0.16 eV inside the valence band. The energy of so spread a hole depends on the cell. At its one k-point, the perfect crystal's highest filled level lies 0.46 eV below the valence-band top, and the hole gains up to 0.11 eV by exchange with itself.", "The remaining notes are on the crystal's structure and ground state.", "In r²SCAN+rVV10, a gap as narrow as this crystal's is often half the real one, or less."]}, "run_times": {"this_property": ["Our DFT code, r²SCAN DFPT permittivity and Born charges with their ground state (12 atoms, 72 k-points, further k-points of its own for the field's response): 2.2 min on 16 vCPUs (AMD EPYC).", "Our DFT code, RPA@r²SCAN dielectric matrix at one q-point with its ground state (12 atoms, 2 k-points, 1,256 empty bands, 150 eV screening cutoff): 40 s on 16 vCPUs (Intel Xeon).", "Our DFT code, DD-RSH-CAM single point (12 atoms, 48 k-points): 4.4 min on 16 vCPUs (Intel Xeon).", "Our DFT code, DD-RSH-CAM's screened stand-in single point with band energies (12 atoms, 48 k-points, bands at 7 k-points): 6.2 min on 16 vCPUs (Intel Xeon).", "Our DFT code, r²SCAN single point, 2 runs (12 atoms): 11 s (36 k-points) and 24 s (126 k-points) on 4 vCPUs (AMD EPYC).", "Our DFT code, r²SCAN single point with band energies, 2 runs (12 atoms, 72 k-points): 12 s (bands at 47 k-points) and 20 s (bands at 157 k-points) on 16 vCPUs (AMD EPYC).", "Our DFT code, r²SCAN single point with band energies (12 atoms, 72 k-points, bands at 10 k-points): 15 s on 4 vCPUs (AMD EPYC).", "Our DFT code, HSE06 single point with band energies (12 atoms, 48 k-points, bands at 7 k-points): 5.4 min on 16 vCPUs (Intel Xeon).", "Our DFT code, r²SCAN single point with band energies (12 atoms, 72 k-points, bands at 4 k-points): 26 s on 4 vCPUs (Intel Xeon).", "Our DFT code, r²SCAN DFPT Γ-point phonons, permittivity and Born charges with their ground state (12 atoms, 72 k-points, further k-points of its own for the field's response): 2.4 min on 16 vCPUs (Intel Xeon).", "pydefect, finite-size charge corrections, 11 runs: 2 s each on 4 vCPUs (AMD EPYC), summing to 22 s.", "Its runs, timed or not, include those on the perfect crystal, and the semilocal search for the defect's structures."]}}